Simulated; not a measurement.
{"property": "capture of carriers at a defect's level", "host": "rock-salt MgO", "formula": "MgO", "space_group": "Fm-3m", "defect": "Pt on a site of Mg", "symbol": "Pt_Mg", "level": "(0/-1)", "series": ["Capture at the levels of Pt_Mg in rock-salt MgO", "Capture at the (0/-1) level of Pt_Mg in rock-salt MgO, alone and with a neighbouring defect", "Capture at the (0/-1) level of defects on a site of Mg in rock-salt MgO", "Capture at the (0/-1) level of Pt on a cation's site, in several hosts"], "method": "Every value is calculated by DFT, and not measured, in our plane-wave PAW DFT code. Each is under its method's name: the screened hybrid HSE06; DD-r²SCAN, which is r²SCAN with a share of 1/ε∞ = 0.333 of unscreened exact exchange; the middle-range hybrid HISS; or plain r²SCAN, whose gap is too narrow. The cell has 160 sites, on r²SCAN's lattice, with one mean-value k-point and smooth cutoffs centred on 510 eV (HSE06 and HISS) and 570 eV (DD-r²SCAN and r²SCAN). Each charge's start came from a search of many sites, shapes and spins in r²SCAN and HSE06. HSE06 relaxed those starts. To find two states that a downhill path joins, one charge's structure is then given the other charge and relaxed. Each method relaxed both states at those spins, and followed each along the line through the minima, with closed shells kept unpolarised. Lower electronic states were searched for at both minima's structures, and not at the other points. The points take a looser SCF tolerance than the default, which moved a test's energy by under 0.2 meV. Where the carrier leaves its orbital on the defect, the difference of the two curves is extended as a straight line. Levels have Kumagai and Oba's correction (Phys. Rev. B 89, 195205), and count from that method's own band edges. The ions beyond the cell are added, as a second vibration that a point charge displaces, to the relaxation energies, Huang–Rhys factors, light, barriers and cross-sections. Cross-sections follow Alkauskas, Yan and Van de Walle (Phys. Rev. B 90, 075202), on each method's anharmonic curves. All take HSE06's electron–phonon coupling with the bands within 26 meV of the edge, uncorrected for the cell's charge, and a point charge's Sommerfeld factor at HSE06's harmonic mean mass. That analysis is by our own code. There is no spin–orbit coupling, dispersion term, vibrational entropy or narrowing of the gap by vibrations.", "lab_check": {"result": "This kind missed most of the marks that were set before it was compared with measurements. Only its levels passed. The figures are HSE06's, mostly for Si, Ge and GaN, and no gate oxide or silicon nitride was checked.", "levels": "Passed in HSE06 and DD-r²SCAN, and missed in the other two. 55 of 57 were found, and missed by 0.13 eV on average (10% of the gap), and by up to 0.67. DD-r²SCAN's missed by 0.13, HISS's by 0.18 and r²SCAN's by 0.28. Differences within a host missed by 0.14 eV, which is 90% of their mean size, though those over 0.2 eV had the right sign in 93% of pairs. The only three in oxides (Ga₂O₃ and ZnO) were all about 0.4 eV too shallow (34 to 71% of their depth). HSE06's gaps of GaN and AlN are 8% too narrow, and the other hybrids' 5 to 16% too wide. Oxides' gaps may be further off.", "relaxation_energies": "Missed. 20 were too large by 0.17 eV on average (53% of the measured mean), as an offset and not a factor, and the other hybrids' were larger still. In GaN about 0.07 eV of that comes from how the measured ones are defined. Changes within a host were good to 28%, and those over 0.1 eV had the right sign in 96% of pairs. Ten phonon energies were 37% too low, largely as they leave out the ions beyond the cell.", "light": "Missed. All 16 energies were too low, by 0.45 eV on average (17%; DD-r²SCAN's missed by 12% and HISS's by 11%) and by up to 1.3 in ZnO, though changes over 0.2 eV within a host all had the right sign. Ten widths in GaN were within 11% on average, but their order was unreliable.", "cross_sections": "Missed badly. 30 of 44 got a value. The 16 that release under three times their relaxation energy were off by a median factor of 10, and by up to 10⁵. The other 14 were off by a median factor of about 6,000, and by up to 10¹⁰ or more, nearly all too low, as were all 7 at attractive centres.", "barriers": "Missed. The cross-sections' own had a value for only 11, which missed by 0.02 eV on average, or as much as their size. Of the 16 classical barriers on the curves, 8 were under 0.1 eV, and the rest were 0.12 to 2.3 eV. So a high barrier or a small cross-section here doesn't show that the real capture is slow."}, "known_error": "A random sample, of 69 levels of 25 defects, was repeated in HSE06 in a cell about twice as large, at one k-point. In gaps over 2 eV the levels moved by 0.3% of the gap on average, the relaxation energies by 1.5% of their mean and the barriers by 5% of theirs. In narrower gaps those were 1.3%, 7% and 27%, the last mostly in a few cases. Cross-sections typically moved under twofold, but at worst by over 10⁵ (in Ge). By the later, fuller set of those repeats, about one in nine distances between the minima, and one in seven Huang–Rhys factors, moved by 10% or more. Searching 26 crossings in all coordinates changed their barriers by about 20% of their mean, and lowered 5 by over 0.1 eV. In a small cell, VASP's HSE06 repeated 172 sums of the two relaxation energies to 0.3% of their mean in the wider gaps, and to 0.5% in the narrower. In one more it ended in another electronic state, and was 55% higher. A barrier that rests on an extended curve is rough. Searching 47 defects again, with three times the random moves, found a state that was over 0.1 eV lower at 5 of their 154 stable charges (3%), all in oxides.", "definitions": "Q is the mass-weighted distance along the straight line from the higher charge's minimum (x = 0) to the lower's (x = 1). A charge's relaxation energy is its energy at the other's structure above its own minimum. Its phonon energy is from the cell's curvature along Q about that minimum, and its Huang–Rhys factor counts the phonons in its relaxation. A barrier on the curves is the least classical energy at which the two states meet, with the carrier at its band's edge. Tunnelling or a crossing off the line can make a real activation energy far lower, and a repulsive centre's field adds to it. Marcus's is (released − λ)²/4λ, for the mean relaxation energy λ, where the two are within twofold. A capture is inverted if it releases more than the final charge's relaxation energy. Light's energies are vertical ones, between the level and that band's edge. They're given where they lie in the gap and both charges keep the carrier on the defect, and don't show that it glows. A width is at half height, for a Gaussian. It takes one vibration along the line for all those in the cell, and so is narrower than they would give wherever soft and stiff ones both take part. A cross-section is for direct capture by many phonons alone, into one final structure, and is the coefficient over √(3kT/m), with the density-of-states mass. It leaves out capture through excited or hydrogen-like states, other vibrations, Auger capture and light, so a real one can be far larger. The carrier is taken to be in its band, though many oxides trap holes by themselves. A host's atom between the sites, with an empty site beside it, has sometimes just swung aside by about 1 Å, with its bonds whole. A small v is a vacancy.", "band_gap_eV": {"HSE06": 6.54, "DD-r²SCAN": 8.62, "HISS": 7.81, "r²SCAN": 5.69}, "level_above_valence_band_eV": {"HSE06": 4.8, "DD-r²SCAN": 6.03, "HISS": 5.55, "r²SCAN": 4.14}, "distance_between_the_minima_u½Å": {"HSE06": 1.95, "DD-r²SCAN": 1.97, "HISS": 1.95, "r²SCAN": 1.97}, "longest_move_of_an_atom_Å": {"HSE06": 0.23, "DD-r²SCAN": 0.23, "HISS": 0.23, "r²SCAN": 0.23}, "part_of_each_relaxation_energy_from_ions_beyond_the_cell_eV": 0.42, "states": [{"charge": 0, "net_spin_μB": 2, "structure_in_HSE06": "One Pt lies on a 6-fold site of Mg, with 6 O at 2.23 Å.", "relaxation_energy_eV": {"HSE06": 1.49, "DD-r²SCAN": 1.57, "HISS": 1.57, "r²SCAN": 1.45}, "phonon_energy_meV": {"HSE06": 49, "DD-r²SCAN": 51, "HISS": 51, "r²SCAN": 48}, "Huang_Rhys_factor": {"HSE06": 26.0, "DD-r²SCAN": 27.0, "HISS": 27.0, "r²SCAN": 26.0}}, {"charge": -1, "net_spin_μB": 1, "structure_in_HSE06": "One Pt lies on a 6-fold site of Mg, with 6 O at 2.24 to 2.46 Å.", "relaxation_energy_eV": {"HSE06": 1.5, "DD-r²SCAN": 1.59, "HISS": 1.6, "r²SCAN": 1.45}, "phonon_energy_meV": {"HSE06": 50, "DD-r²SCAN": 51, "HISS": 52, "r²SCAN": 49}, "Huang_Rhys_factor": {"HSE06": 26.0, "DD-r²SCAN": 28.0, "HISS": 27.0, "r²SCAN": 26.0}}], "electron_capture": {"reaction": "Pt_Mg(0) + e⁻ → Pt_Mg(-1)", "centre": "neutral", "energy_released_eV": {"HSE06": 1.74, "DD-r²SCAN": 2.59, "HISS": 2.26, "r²SCAN": 1.55}, "barrier_rests_on_an_extended_curve_in": "HSE06, DD-r²SCAN, HISS and r²SCAN", "barrier_on_the_curves_eV": {"HSE06": 0.01, "HISS": 0.08, "r²SCAN": 0.0}, "Marcus's_barrier_eV": {"HSE06": 0.01, "DD-r²SCAN": 0.16, "HISS": 0.07, "r²SCAN": 0.0}, "emitted_light_eV": {"HSE06": 0.24, "DD-r²SCAN": 1.0, "HISS": 0.66, "r²SCAN": 0.1}, "its_width_at_0_K_eV": {"DD-r²SCAN": 0.7}, "absorbed_light_that_frees_the_carrier_eV": {"HSE06": 3.22, "DD-r²SCAN": 4.16, "HISS": 3.83, "r²SCAN": 3.01}, "direct_multiphonon_cross_section_at_300_K_cm²": {"HSE06": 1.6e-14, "DD-r²SCAN": 4.7e-16, "HISS": 3.4e-15, "r²SCAN": 2e-14}, "its_range_among_the_hybrids_in_decades": 1.5, "in_HSE06": {"coupling_eV_per_u½Å": 0.074, "coupling_taken_at": "Pt_Mg(-1)", "Sommerfeld_factor_at_300_K": 1.0, "coefficient_at_300_K_cm³_per_s": 3.1e-07, "cross_section_cm²": {"150 K": 2.2e-14, "450 K": 1.3e-14}, "its_activation_energy_near_300_K_eV": -0.01}}, "hole_capture": {"reaction": "Pt_Mg(-1) + h⁺ → Pt_Mg(0)", "centre": "attractive", "energy_released_eV": {"HSE06": 4.8, "DD-r²SCAN": 6.03, "HISS": 5.55, "r²SCAN": 4.14}, "barrier_on_the_curves_eV": {"DD-r²SCAN": "over 2.5", "HISS": "over 2.5"}, "Marcus's_barrier_eV": {"HSE06": 1.84, "DD-r²SCAN": "over 2.5", "HISS": 2.49, "r²SCAN": 1.25}, "emitted_light_eV": {"HSE06": 3.32, "DD-r²SCAN": 4.47, "HISS": 3.98, "r²SCAN": 2.69}, "its_width_at_0_K_eV": {"HSE06": 0.69, "DD-r²SCAN": 0.71, "HISS": 0.71, "r²SCAN": 0.68}, "absorbed_light_that_frees_the_carrier_eV": {"HSE06": 6.3, "DD-r²SCAN": 7.63, "HISS": 7.15, "r²SCAN": 5.59}, "doubts_on_the_cross_section": "In HSE06 the capture releases over three times its relaxation energy, where one vibration gives far too little, and other routes usually take over. The coupling along the line is very weak, as it is where symmetry forbids it, so other vibrations, or a band just past the edge, may carry the capture. An attractive centre often captures much faster through its hydrogen-like states.", "direct_multiphonon_cross_section_at_300_K_cm²": {"HSE06": "under 1e-24", "DD-r²SCAN": "under 1e-24", "HISS": "under 1e-24", "r²SCAN": "under 1e-24"}, "in_HSE06": {"coupling_eV_per_u½Å": 0.0001, "coupling_taken_at": "Pt_Mg(0)", "Sommerfeld_factor_at_300_K": 15.0}}, "agreement_between_methods": {"the_level_lies": {"in the gap's upper half": "HSE06, DD-r²SCAN, HISS and r²SCAN"}, "the_lower_barrier_on_the_curves_is": {"the electron's": "HSE06, DD-r²SCAN, HISS and r²SCAN"}, "the_electron's_capture_is": {"inverted": "HSE06, DD-r²SCAN, HISS and r²SCAN"}, "the_hole's_capture_is": {"inverted": "HSE06, DD-r²SCAN, HISS and r²SCAN"}, "range_of_λ_among_the_hybrids_as_percent_of_its_mean": 6}, "atoms_in_HSE06": {"orbital_that_takes_the_carrier": "By Löwdin's projections at x = 0.5 and one k-point, which can make like atoms differ, it has 66% on Pt1 (mostly d), 12% on O5 (mostly p) and 12% on O6 (mostly p), and 0% on the half of the atoms that is furthest from the defect.", "bonds_and_near_distances_that_change_most_Å_from_0_to_-1": ["O5–Pt1 2.228 → 2.456", "O6–Pt1 2.229 → 2.456", "Mg1–O5 2.019 → 1.886", "Mg2–O6 2.019 → 1.886", "Mg2–O8 2.067 → 2.009", "Mg1–O7 2.067 → 2.009"], "columns": "atom | place at x = 0, in Å from the defect's middle | move to x = 1, in Å | moments at x = 0 and 1, in μB | Bader charges likewise", "nearest_atoms": ["Pt1 | 0.00 0.00 0.00 | 0.00 0.00 0.00 | 1.31 0.73 | 0.78 0.24", "O1 | 0.00 0.00 2.23 | 0.00 0.00 0.02 | 0.10 0.07 | -1.59 -1.61", "O2 | 0.00 0.00 -2.23 | 0.00 0.00 -0.02 | 0.10 0.07 | -1.59 -1.61", "O3 | 2.23 0.00 0.00 | 0.02 0.00 0.00 | 0.10 0.07 | -1.59 -1.61", "O4 | -2.23 0.00 0.00 | -0.02 0.00 0.00 | 0.10 0.07 | -1.59 -1.61", "O5 | 0.00 -2.23 0.00 | 0.00 -0.23 0.00 | 0.10 -0.01 | -1.59 -1.68", "O6 | 0.00 2.23 0.00 | 0.00 0.23 0.00 | 0.10 -0.01 | -1.59 -1.68", "Mg1 | 0.00 -4.25 0.00 | 0.00 -0.10 0.00 | 0.01 0.00 | 1.74 1.73", "Mg2 | 0.00 4.25 0.00 | 0.00 0.10 0.00 | 0.01 0.00 | 1.74 1.73", "O7 | 0.00 -6.31 0.00 | 0.00 -0.04 0.00 | 0.00 0.00 | -1.74 -1.74", "O8 | 0.00 6.31 0.00 | 0.00 0.04 0.00 | 0.00 0.00 | -1.74 -1.74"]}, "curves_in_HSE06": {"columns": "x | Q in u½Å | the cell's energy in eV above its own minimum, of Pt_Mg(0) | of Pt_Mg(-1). Brackets mark a point that the curve leaves out, as one charge's electrons are changing their state there or before it, and a dash one that wasn't obtained.", "points": ["-1.44 | -2.79 | 2.636 | –", "-1.08 | -2.11 | 1.421 | –", "-0.72 | -1.41 | 0.612 | –", "-0.36 | -0.70 | 0.146 | (1.664)", "0.00 | 0.00 | 0.000 | 1.075", "0.25 | 0.49 | 0.068 | 0.616", "0.50 | 0.97 | 0.271 | 0.278", "0.75 | 1.46 | 0.603 | 0.070", "1.00 | 1.95 | 1.065 | 0.000", "1.35 | 2.63 | 1.934 | 0.145", "1.72 | 3.34 | 3.102 | 0.606", "2.09 | 4.06 | 4.564 | 1.407", "2.46 | 4.80 | 6.383 | 2.610"]}, "host_crystal": {"primitive_cell_Å": ["2.1019 -2.1019 0.0000", "-2.1019 0.0000 -2.1019", "2.1019 2.1019 0.0000"], "supercell_matrix": [[1, 4, 5], [-1, -2, 3], [3, -2, -1]], "nearest_image_Å": 12.6, "means_over_directions_in_r²SCAN": {"optical_permittivity": 3.01, "static_permittivity": 9.8, "mean_longitudinal_optical_phonon_meV": 89}, "masses_of_one_band_and_valley_in_HSE06": {"electron": {"density_of_states": 0.36, "harmonic_mean": 0.36}, "hole": {"density_of_states": 2.3, "harmonic_mean": 0.86}}}, "run_times": ["HSE06 relaxation and search for lower electronic states in our DFT code, 3 runs (160 atoms): 20 to 28 s each on one H100.", "HSE06 in our DFT code: both charges' relaxations, the points of both curves, and the searches for lower electronic states (160 atoms): 223 s on one H100.", "HSE06 relaxation of the perfect supercell, and band edges in the primitive cell, in our DFT code (160 atoms): 14 s on one H200.", "HSE06 electron–phonon couplings with the band edges in our DFT code (160 atoms): 138 s on one H100.", "DD-r²SCAN in our DFT code: both charges' relaxations, the points of both curves, and the searches for lower electronic states (160 atoms): 411 s on one H100.", "DD-r²SCAN relaxation of the perfect supercell, and band edges in the primitive cell, in our DFT code (160 atoms): 14 s on one H100.", "HISS in our DFT code: both charges' relaxations, the points of both curves, and the searches for lower electronic states (160 atoms): 281 s on one H100.", "HISS relaxation of the perfect supercell, and band edges in the primitive cell, in our DFT code (160 atoms): 35 s on one H200.", "r²SCAN in our DFT code: both charges' relaxations, the points of both curves, and the searches for lower electronic states (160 atoms): 1,012 s on 32 vCPUs (AMD EPYC 9755).", "r²SCAN relaxation of the perfect supercell, and band edges in the primitive cell, in our DFT code (160 atoms): 18 s on 32 vCPUs (AMD EPYC 9755)."]}